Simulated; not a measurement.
{"formula": "Nb3Sb3O13", "space_group": "Cm", "property": "second-order optical susceptibility", "method": {"name": "r²SCAN perturbation theory to third order, for the electrons at low frequency with the ions held", "program": "The DFT code, with our own scripts for the figures over directions", "known_error": "In our tests on 17 crystals with gaps over 1.5 eV in r²SCAN, a main entry was typically 15% from the one measured with infrared light and at worst 3 times it, in NaNO₂, and small entries were far rougher."}, "notes": ["The response has local fields but no excitons, and keeps r²SCAN's own gap, which is about 3.3 eV on its k-mesh, though a mesh can miss the band edges.", "d is half of χ⁽²⁾, in Voigt's notation with x along a, y along b and z normal to both. Symmetry, and Kleinman's at low frequency, gives the entries that aren't listed, and all change sign in the inverted crystal.", "A powder's d is Kurtz and Perry's root mean square over orientations, which ignores phase matching. The largest d is a size, without its sign.", "The values leave out spin–orbit coupling.", "The remaining notes are on the crystal's structure and ground state.", "In a wide-gap oxide of Ti, V, Nb, Ta, Mo or W, the gap in r²SCAN is typically 0 to 15% below the measured edge of absorption, by our tests."], "caution": "Some of these results are doubtful; see the notes after them.", "structure": {"cell": {"a": 13.012, "b": 7.399, "c": 7.472, "beta": 124.83}, "sites": [["Nb", "2a", 0, 0, 0], ["Nb", "4b", 0.2497, 0.2487, 0.5287], ["Sb", "2a", 1.0031, 0, 0.5086], ["Sb", "4b", 0.2533, 0.2625, 0.0884], ["O", "2a", 0.0632, 0, 0.8129], ["O", "2a", 0.3035, 0, 0.5558], ["O", "2a", 0.6778, 0, 0.9969], ["O", "2a", 0.7027, 0, 0.4576], ["O", "2a", 0.9487, 0, 0.1988], ["O", "4b", 0.1228, 0.1908, 0.565], ["O", "4b", 0.1414, 0.1891, 0.1838], ["O", "4b", 0.3707, 0.3137, 0.416], ["O", "4b", 0.3815, 0.3154, 0.8192]], "relaxed_in": "r²SCAN", "starting_structure": "a calculated one from the Materials Project"}, "values": {"powder_d_pm_per_V": 6.17, "largest_d_with_pump_and_harmonic_polarised_alike_pm_per_V": 8.64, "light_polarised_for_that_d": "at θ = 58° from z and φ = 0° from x", "d_pm_per_V": {"d11": 6.33, "d13": 4.85, "d12": 4.23, "d33": -3.12, "d32": -1.77, "d31": 1.55}, "refractive_indices_for_light_polarised": {"at θ = 60° from z and φ = 180° from x": 2.047, "at θ = 30° from z and φ = 0° from x": 2.094, "along b": 2.257}, "miller_ratio_pm_per_V": 0.137}, "ground_state": {"method": "r²SCAN", "program": "dft", "energy_above_hull_meV_per_atom": 30, "magnetic_order": "none"}, "notes_on_the_results": {"notes": ["Miller's ratio is the powder's d over the cube of the mean linear susceptibility. The run bounds its own numerical error at 0.01 pm/V in an entry of d.", "A vibration at Γ is imaginary, at 85i cm⁻¹, so in r²SCAN the crystal would distort, unless zero-point motion or heat holds it. The values are for the structure as it stands."]}, "run_times": {"this_property": ["r²SCAN DFPT Raman tensors and χ⁽²⁾ with their ground state (19 atoms, 3×3×3 k-mesh, further k-points of its own for the field's response): 3.3 min on 16 vCPUs (Intel Xeon)."]}}